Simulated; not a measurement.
{"material": "amorphous SiO₂/largely crystalline HfO₂ with an oxide layer of Lu, at 3.6×10¹⁴ cations/cm²", "family": "thinner and thicker dipole layers between amorphous silica and largely crystalline hafnia", "design": {"dopant": "Lu", "codopant": null, "share": 50, "cations": 4}, "added_cations_1e14_per_cm2": {"Lu": 3.63}, "method": "Learned potentials made this structure. NEP89 quenched the two films, and PET-MAD relaxed them, and then, with every mass set to 25 u, melted the middle of the stack at 5000 K, held it at 3200 K for 4.5 ps, cooled it to 1400 K in 9 ps and then to 100 K, and relaxed it. r²SCAN at 500 eV (PAW, Γ point, dipole correction) then relaxed it for up to 12 steps, towards 0.12 eV/Å. Atoms tagged 0 stayed where the potentials put them, and those tagged 2 moved as one body. The undoped stacks' and crystalline oxides' values were calculated beforehand in the DFT code, with the same PAW files. A threshold shift is the vacuum step of a blank, which is the same stack with a layer of HfO₂, less this stack's. The blank's layer has as many cations as this one. What HSE06 adds to the blank is taken from a blank with eight. No cell was tested for whether bonds still join the silica to the hafnia.", "check_against_measurements": "At this dose the method failed its check. With La, Al and Y, mean shifts from the blank were 0.165 V off, where predicting no shift gives 0.166, though the three came out in the measured order. From the stack with no layer, which wasn't the check's zero, they were 0.05 V off. The measured values were interpolated or scaled from other doses, and the other elements and quantities are unchecked at this one. No measured shift was compared for Lu.", "limits": "There is no silicon channel, gate metal or fixed charge, and the layer was put at the interface by hand. The potentials have no explicit long-range electrostatics. PET-MAD's energies favour large dipoles more than r²SCAN's do, so it probably exaggerates differences between layers. The slab's free faces can set its gap. The melt's height is fixed by an assumed volume for each oxide, which the added thickness mostly repeats.", "note": "This is one small glass. Its step scatters from glass to glass by 0.6 to 1.2 V, depending on the layer, so only the mean of many is a prediction. A state's shares are as the DFT code divides it among the atoms, and another division would give other shares.", "zero_of_the_shifts": "The blank only adds HfO₂ to HfO₂, which should shift nothing, yet its vacuum step lies 0.21 ± 0.05 V from that of the stack with no layer, for an unknown cause. So the zero of these shifts is unsure by about that much, and those from the blank were mostly more negative than the measured ones. This layer's mean shift is negative from the blank and positive from the stack with no layer, so the calculation doesn't show which way it moves a threshold.", "threshold_shift_of_all_cells_V": {"mean": -0.047, "standard_error": 0.087, "cells": 128, "mean_from_the_stack_with_no_layer": 0.166}, "r2SCAN": {"vacuum_step_hafnia_less_silica_eV": -0.665, "slab_gap_eV": 4.33, "highest_filled_state_shares": {"O": 0.95, "Si": 0.01, "Hf": 0.03, "Lu": 0.01}, "lowest_empty_state_shares": {"O": 0.58, "Si": 0.41, "Hf": 0.0, "Lu": 0.0}, "threshold_shift_V": -0.664, "largest_force_left_eV_per_angstrom": 0.071, "dopants": {"Lu": {"effective_coordination_number": 5.25, "oxygen_bond_angstrom": 2.203, "share_of_its_oxygens_on_Si": 0.47, "share_of_its_oxygens_on_Hf": 0.63}}, "Si_O_Si_bridges": 43, "oxygens_on_one_Si": 10, "O_O_bonds": 0}, "structure_from_the_learned_potentials": {"cell_angstrom": [10.5, 10.5, 28.0], "elements": "O Si O O Si O O O Si O O O Si Si O O Si O O Si Si Si O O O O O O O Si Si O O Si O Si Si O Si O O O O O O O Si O O Si O Si O Si O Si O O O Si O O O Si O O Si Si O O O O O O Hf O O Hf O Hf O Hf O O Hf O O O O O O Hf O O Hf Hf O O Hf O Hf O O O O O O Hf Hf Hf O Hf O Hf Hf O Hf O O O O Hf O O O Hf Hf O O Hf O O O Hf O O Hf O O O Hf O O O O Lu O O O O Lu O Lu Lu", "tags": "1110100111100111100000000110110111001101000010001111101001101001000010112221222212112121221121211111221121111122211211221122122112221211122212211111111111", "positions_angstrom": [[7.421, 7.736, 10.491], [7.672, 8.859, 11.698], [5.938, 6.154, 9.21], [5.727, 4.44, 7.423], [1.214, 8.804, 13.14], [9.86, 3.636, 6.023], [4.069, 10.345, 7.762], [6.569, 10.029, 11.483], [1.576, 9.199, 15.79], [6.941, 3.901, 9.817], [4.404, 8.842, 12.713], [3.89, 1.062, 5.419], [5.192, 7.603, 6.207], [6.153, 1.043, 11.102], [1.948, 3.298, 11.213], [3.235, 5.628, 9.144], [1.663, 5.518, 9.049], [2.062, 2.992, 5.772], [9.553, 6.292, 6.181], [6.739, 4.906, 8.58], [4.602, 10.347, 6.216], [10.162, 10.208, 6.649], [0.714, 2.523, 7.959], [4.682, 3.587, 5.335], [3.867, 2.398, 7.678], [0.089, 8.124, 18.539], [2.175, 1.064, 12.496], [0.279, 1.008, 5.852], [8.891, 2.27, 9.09], [8.413, 8.578, 9.484], [3.622, 2.554, 6.058], [0.618, 4.709, 9.822], [3.06, 1.184, 9.858], [3.516, 7.949, 11.767], [6.201, 0.14, 6.384], [4.479, 6.776, 9.051], [1.86, 5.941, 13.184], [7.85, 8.362, 13.187], [4.22, 1.172, 8.704], [0.52, 1.345, 10.422], [7.399, 4.626, 5.447], [4.439, 8.884, 5.509], [8.222, 4.952, 7.894], [5.248, 6.187, 5.412], [5.626, 1.194, 9.52], [1.017, 6.368, 7.889], [5.783, 4.693, 5.83], [9.318, 7.638, 8.517], [3.53, 8.034, 18.875], [0.423, 3.994, 11.536], [2.009, 8.712, 11.734], [2.047, 1.7, 11.012], [10.364, 9.687, 13.187], [8.778, 4.847, 6.347], [5.026, 1.533, 12.098], [7.301, 9.563, 6.887], [8.658, 9.953, 6.108], [0.698, 5.446, 12.182], [3.169, 6.454, 12.332], [10.303, 7.266, 7.273], [7.562, 1.885, 11.31], [10.142, 0.188, 8.203], [4.367, 7.405, 7.578], [8.19, 3.023, 10.345], [7.586, 9.566, 8.489], [0.325, 8.695, 6.619], [10.347, 1.604, 8.97], [0.586, 2.57, 6.344], [9.313, 3.826, 11.137], [6.732, 8.081, 6.484], [9.019, 9.417, 10.768], [4.086, 7.795, 10.232], [8.802, 9.464, 20.651], [5.303, 6.741, 20.85], [1.803, 8.215, 22.236], [7.052, 8.077, 18.863], [3.544, 1.82, 22.659], [0.049, 0.379, 21.129], [5.296, 4.212, 20.653], [0.049, 5.628, 21.136], [0.068, 2.85, 18.678], [5.305, 8.214, 22.24], [2.293, 8.048, 16.686], [1.755, 2.632, 16.807], [7.05, 0.377, 21.137], [3.587, 5.344, 19.03], [7.048, 1.817, 22.665], [7.072, 0.11, 18.985], [0.053, 9.51, 22.603], [1.8, 6.741, 20.848], [8.671, 5.387, 17.003], [8.828, 4.022, 18.51], [1.799, 1.491, 20.844], [0.229, 1.376, 15.063], [8.797, 2.964, 22.24], [8.793, 9.2, 18.481], [5.295, 7.818, 17.007], [5.286, 5.341, 17.051], [7.072, 1.42, 17.403], [7.07, 2.831, 18.849], [1.797, 2.963, 22.237], [7.056, 9.511, 22.613], [1.88, 5.491, 17.088], [2.19, 9.52, 14.33], [3.552, 7.071, 22.659], [3.521, 1.501, 15.093], [3.538, 2.864, 18.608], [5.31, 3.937, 18.535], [9.852, 1.172, 13.31], [10.476, 1.445, 17.183], [0.049, 1.816, 22.661], [3.55, 5.628, 21.134], [8.802, 6.741, 20.849], [3.711, 1.441, 17.098], [1.77, 4.017, 18.479], [8.799, 1.494, 20.847], [1.847, 9.227, 18.624], [8.396, 7.937, 16.742], [3.555, 9.513, 22.611], [0.054, 7.068, 22.664], [8.758, 2.565, 16.974], [6.981, 6.623, 17.424], [5.308, 9.462, 20.654], [5.3, 1.49, 20.851], [7.033, 5.354, 19.018], [8.804, 8.215, 22.237], [7.05, 5.626, 21.138], [0.018, 5.347, 18.954], [0.068, 8.694, 15.737], [3.55, 0.377, 21.134], [7.04, 4.259, 22.614], [1.806, 9.462, 20.65], [1.77, 10.448, 16.86], [5.297, 2.965, 22.239], [5.428, 2.58, 16.95], [8.233, 0.714, 14.179], [5.297, 9.228, 18.518], [8.791, 4.214, 20.656], [7.054, 7.067, 22.665], [1.797, 4.212, 20.654], [3.636, 6.579, 17.427], [0.042, 4.259, 22.61], [3.546, 4.262, 22.611], [3.51, 0.107, 18.883], [5.372, 0.091, 17.013], [1.865, 2.79, 14.522], [0.079, 0.14, 18.904], [1.115, 7.3, 13.772], [0.199, 3.001, 12.956], [8.726, 0.052, 16.954], [3.986, 0.298, 13.36], [2.228, 4.846, 14.277], [10.472, 6.646, 17.037], [8.659, 9.252, 14.902]]}, "structure_after_r2SCAN": {"cell_angstrom": [10.5, 10.5, 28.0], "elements": "O Si O O Si O O O Si O O O Si Si O O Si O O Si Si Si O O O O O O O Si Si O O Si O Si Si O Si O O O O O O O Si O O Si O Si O Si O Si O O O Si O O O Si O O Si Si O O O O O O Hf O O Hf O Hf O Hf O O Hf O O O O O O Hf O O Hf Hf O O Hf O Hf O O O O O O Hf Hf Hf O Hf O Hf Hf O Hf O O O O Hf O O O Hf Hf O O Hf O O O Hf O O Hf O O O Hf O O O O Lu O O O O Lu O Lu Lu", "tags": "1110100111100111100000000110110111001101000010001111101001101001000010112221222212112121221121211111221121111122211211221122122112221211122212211111111111", "positions_angstrom": [[7.435, 7.759, 10.504], [7.692, 8.914, 11.677], [5.944, 6.16, 9.202], [5.727, 4.44, 7.423], [1.291, 8.881, 13.061], [9.86, 3.636, 6.023], [4.069, 10.345, 7.762], [6.569, 10.064, 11.448], [1.704, 9.359, 15.698], [6.945, 3.913, 9.82], [4.487, 8.842, 12.688], [3.89, 1.062, 5.419], [5.192, 7.603, 6.207], [6.186, 1.08, 11.051], [1.985, 3.361, 11.116], [3.236, 5.64, 9.154], [1.669, 5.519, 9.038], [2.062, 2.992, 5.772], [9.553, 6.292, 6.181], [6.739, 4.906, 8.58], [4.602, 10.347, 6.216], [10.162, 10.208, 6.649], [0.714, 2.523, 7.959], [4.682, 3.587, 5.335], [3.867, 2.398, 7.678], [0.238, 8.307, 18.412], [2.239, 1.165, 12.474], [0.279, 1.008, 5.852], [8.901, 2.292, 9.068], [8.419, 8.584, 9.48], [3.622, 2.554, 6.058], [0.588, 4.716, 9.767], [3.056, 1.173, 9.842], [3.581, 7.997, 11.717], [6.201, 0.14, 6.384], [4.479, 6.776, 9.051], [1.904, 6.007, 13.087], [7.894, 8.456, 13.172], [4.22, 1.172, 8.704], [0.521, 1.379, 10.435], [7.399, 4.626, 5.447], [4.439, 8.884, 5.509], [8.222, 4.952, 7.894], [5.248, 6.187, 5.412], [5.642, 1.217, 9.48], [1.017, 6.368, 7.889], [5.783, 4.693, 5.83], [9.318, 7.638, 8.517], [3.681, 8.206, 18.772], [0.451, 4.059, 11.476], [2.097, 8.791, 11.661], [2.069, 1.759, 10.979], [10.449, 9.768, 13.094], [8.778, 4.847, 6.347], [5.061, 1.606, 12.033], [7.301, 9.563, 6.887], [8.658, 9.953, 6.108], [0.735, 5.531, 12.083], [3.214, 6.494, 12.231], [10.303, 7.266, 7.273], [7.602, 1.891, 11.266], [10.142, 0.188, 8.203], [4.367, 7.405, 7.578], [8.212, 3.052, 10.326], [7.586, 9.566, 8.489], [0.325, 8.695, 6.619], [10.347, 1.604, 8.97], [0.586, 2.57, 6.344], [9.327, 3.855, 11.122], [6.732, 8.081, 6.484], [9.026, 9.461, 10.735], [4.132, 7.853, 10.183], [8.944, 9.652, 20.523], [5.445, 6.929, 20.722], [1.945, 8.403, 22.108], [7.198, 8.249, 18.76], [3.686, 2.007, 22.532], [0.191, 0.567, 21.002], [5.438, 4.4, 20.525], [0.191, 5.816, 21.009], [0.215, 3.031, 18.55], [5.447, 8.402, 22.112], [2.487, 8.248, 16.57], [1.894, 2.793, 16.676], [7.192, 0.565, 21.009], [3.733, 5.523, 18.904], [7.19, 2.005, 22.537], [7.223, 0.291, 18.853], [0.195, 9.698, 22.475], [1.942, 6.928, 20.72], [8.804, 5.554, 16.896], [8.97, 4.189, 18.388], [1.941, 1.679, 20.716], [0.342, 1.458, 14.951], [8.939, 3.152, 22.113], [8.938, 9.377, 18.371], [5.446, 8.003, 16.897], [5.428, 5.516, 16.932], [7.215, 1.602, 17.271], [7.211, 3.009, 18.717], [1.939, 3.151, 22.109], [7.198, 9.698, 22.485], [2.029, 5.678, 16.964], [2.286, 9.618, 14.215], [3.694, 7.259, 22.532], [3.663, 1.592, 14.994], [3.67, 3.047, 18.486], [5.449, 4.117, 18.41], [9.948, 1.265, 13.203], [10.613, 1.606, 17.069], [0.191, 2.004, 22.533], [3.692, 5.816, 21.007], [8.944, 6.929, 20.721], [3.857, 1.612, 16.997], [1.912, 4.196, 18.348], [8.941, 1.682, 20.72], [1.999, 9.388, 18.512], [8.54, 8.105, 16.65], [3.697, 9.701, 22.483], [0.196, 7.256, 22.536], [8.903, 2.737, 16.851], [7.117, 6.795, 17.32], [5.45, 9.649, 20.527], [5.442, 1.678, 20.723], [7.166, 5.528, 18.899], [8.946, 8.402, 22.11], [7.192, 5.814, 21.01], [0.158, 5.53, 18.828], [0.218, 8.808, 15.634], [3.692, 0.565, 21.006], [7.182, 4.447, 22.486], [1.948, 9.65, 20.522], [1.873, 10.615, 16.748], [5.439, 3.153, 22.111], [5.558, 2.755, 16.833], [8.329, 0.814, 14.051], [5.447, 9.401, 18.399], [8.933, 4.401, 20.528], [7.196, 7.255, 22.537], [1.939, 4.4, 20.526], [3.788, 6.761, 17.309], [0.184, 4.447, 22.482], [3.688, 4.45, 22.483], [3.645, 0.288, 18.749], [5.519, 0.262, 16.897], [1.991, 2.851, 14.4], [0.21, 0.324, 18.786], [1.196, 7.377, 13.682], [0.28, 3.105, 12.894], [8.874, 0.213, 16.826], [4.079, 0.333, 13.31], [2.28, 4.917, 14.173], [10.601, 6.798, 16.924], [8.794, 9.378, 14.831]]}, "run_times": ["melt and quench of 2 cells with the learned potential PET-MAD, 64 runs (154 atoms): 1,735 to 4,875 s each on 4 vCPUs (AMD EPYC, Intel Xeon).", "r²SCAN relaxation, 128 runs (154 atoms): 93 to 988 s each on 16 vCPUs (AMD EPYC, Intel Xeon).", "HSE06 single point, 4 runs (154 atoms): 385 to 633 s each on 16 vCPUs (AMD EPYC, Intel Xeon)."]}